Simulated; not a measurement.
{"formula": "Ce2CoSi3", "space_group": "P6/mmm", "property": "surface energy and work function", "of": {"face": "(1 0 -1 0)", "termination": "half a plane of Ce, with 2 Si at 1.19 Å beneath it as cut"}, "method": {"name": "r²SCAN on a slab", "program": "dft", "known_error": "In our r²SCAN tests on four faces of Fe and Ni, work functions were 0.25 to 1.0 eV too low, and Fe's mean surface energy matched measurement; other magnets' are untested."}, "notes": ["The slab was started in the crystal's magnetic order, and no other was tried at the face.", "Its f electrons can settle in other orbitals than the crystal's, which isn't checked directly. In our tests that moved a metal's surface energy by about 0.1 J/m², and made an oxide's far too high.", "The surface stress is rough: in our test on one face of a metal, it went from 0.8 to 1.9 N/m with the mesh and the thickness.", "The moments are sizes, for each element's outermost atoms, however deep those lie. Each is within a sphere whose radius is about 0.4 of its atom's shortest bond, so a change in that bond at the face changes the value by that alone.", "The cut leaves half of one plane on each side, and a face that ends in a whole plane can have very different values.", "The cut breaks 29.6 Ce–Si (3.11 to 3.17 Å), 5.9 Ce–Co (3.13 Å) and 5.9 Si–Si (2.38 Å) bonds per nm², for the two new faces together.", "The slab is bare and stoichiometric. A learned potential (PET-OMat) chose its cut and starting positions, from which r²SCAN relaxed it. A reconstruction may have been missed, and no other thickness was tried.", "The remaining notes are on the crystal's structure and ground state.", "r²SCAN leaves the 4f electron of trivalent Ce at the Fermi level, which can make an insulator a metal. A partly filled 4f shell has several states in r²SCAN, and a calculation can end in one that is up to 0.1 eV per atom above the lowest.", "r²SCAN can give a metal moments that are too large, or that the real one lacks, and can choose the wrong order."], "caution": "Some of these results are doubtful; see the notes after them.", "structure": {"cell": {"a": 8.032, "c": 4.201}, "sites": [["Ce", "1a", 0, 0, 0], ["Ce", "3f", 0.5, 0, 0], ["Co", "2d", "1/3", "2/3", 0.5], ["Si", "6m", 0.1709, 0.3418, 0.5]], "relaxed_in": "r²SCAN", "starting_structure": "a measured one from the Crystallography Open Database", "slab": {"atoms": 48, "thickness_A": 13.9, "surface_cell": {"a": 8.03, "b": 8.4, "gamma": 90.0}}}, "values": {"surface_energy_J_per_m2": 1.65, "work_function_eV": 2.63, "tensile_surface_stress_averaged_over_directions_N_per_m": 0.5, "outer_atoms_move_out_from_slab_middle_A": {"Ce": -0.13}, "moment_within_spheres_of_topmost_atoms_μB": {"Ce": 0.95, "Co": 1.19}, "their_moment_within_spheres_in_the_crystal_μB": {"Ce": 0.8, "Co": 0.63}}, "ground_state": {"method": "r²SCAN", "program": "dft", "energy_above_hull_meV_per_atom": 0, "magnetic_order": "ferrimagnetic", "kind_of_order_is_decided_in_this_method": false}, "notes_on_the_results": {"notes": ["Those differ slightly, which adds to the error of any difference between the runs, and can by itself fail a check.", "The remaining notes are on the crystal's structure and ground state.", "Learned potentials relaxed some other structures of this formula and put them higher, and DFT didn't calculate them, so one may still be lower.", "The magnetic order is undecided, since the lowest states are too close to rank with confidence."]}, "run_times": {"this_property": ["The learned potential PET-OMat, first guess at the structure, which DFT may not use (12 atoms): 10 s on 4 vCPUs (AMD EPYC).", "The learned potential PET-OMat, screening and relaxations of candidate slabs, 3 runs (at most 96 atoms): from 42 s (1 face) to 4.5 min (11 faces) on 16 vCPUs (AMD EPYC), summing to 6.0 min.", "r²SCAN relaxation in a fixed cell (48 atoms, 25 k-points, spin-polarised, cell with vacuum, 6 steps): 6.3 min on 16 vCPUs (Intel Xeon).", "r²SCAN single point, 2 runs (spin-polarised): 2.1 min (48 atoms, 49 k-points, cell with vacuum) and 2.5 min (12 atoms, 1,225 k-points) on 16 vCPUs.", "r²SCAN relaxation in a fixed cell, 2 runs (25 k-points, spin-polarised, cell with vacuum): 25 min (36 atoms, 6 steps) and 68 min (48 atoms, 8 steps) on 16 vCPUs.", "r²SCAN relaxation in a fixed cell (36 atoms, 25 k-points, spin-polarised, cell with vacuum, 6 steps): 2.0 h on 32 vCPUs (Intel Xeon).", "r²SCAN single point, with its SCF unconverged, 2 runs (49 k-points, spin-polarised, cell with vacuum): 51 min (48 atoms) and 78 min (36 atoms) on 16 vCPUs (Intel Xeon).", "r²SCAN single point, 2 runs (49 k-points, spin-polarised, cell with vacuum): 69 min (36 atoms) and 73 min (48 atoms) on 32 vCPUs (Intel Xeon).", "r²SCAN single point, 3 runs (spin-polarised): from 1.8 min (12 atoms, 784 k-points) to 27 min (36 atoms, 49 k-points, cell with vacuum) on 16 vCPUs, summing to 41 min.", "r²SCAN relaxation in a fixed cell, with its SCF unconverged, 2 runs (36 atoms, 25 k-points, spin-polarised, cell with vacuum): 21 to 27 min each on 16 vCPUs (Intel Xeon).", "Together these used 228 vCPU-hours.", "These runs were for 4 cuts of its faces together."]}}